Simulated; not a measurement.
{"formula": "Tl3UBr2Cl6", "space_group": "C2/m", "property": "band gap", "method": {"name": "HSE06, without phonons or spin–orbit coupling", "program": "dft", "known_error": "We have no test on such magnets, and in our tests on four magnetic dioxides of actinides HSE06 missed the measured gap by 0.3 eV on average."}, "notes": ["The least direct gap is taken within one spin.", "HSE06's band edges were sought on its k-mesh, at points where the ground state's bands lie at or near their edges, and where its own levels pointed to a narrower gap. So a place that symmetry doesn't fix is usually taken from those bands, and is only rough.", "Spin–orbit coupling, which is left out, splits a partly filled f shell, and may change this gap markedly.", "Coordinates of k are in the reciprocal axes of the conventional cell.", "The remaining notes are on the crystal's structure and ground state.", "A partly filled 5f shell has several states in r²SCAN, and a calculation can end in one that is up to 0.1 eV per atom above the lowest, with another gap and another ranking of the magnetic orders.", "The ground state's moments on uranium are the spins alone, without the orbital moments that spin–orbit coupling brings. The real moments on uranium, and their order, may be quite different, or they may vanish.", "r²SCAN puts the filled 5f levels of uranium too high and the empty ones too low, so the real gap may be much wider than r²SCAN's, as it was by 1.5 to 2 eV in our tests of three dioxides.", "r²SCAN+rVV10 can choose the wrong magnetic order, or give one to a crystal that really has none."], "caution": "The crystal's structure or ground state is in some doubt; see the notes after the results.", "structure": {"cell": {"a": 16.297, "b": 8.798, "c": 5.652, "beta": 90.72}, "sites": [["Tl", "2a", 0, 0, 0], ["Tl", "4f", 0.25, 0.25, 0.5], ["U", "2d", 0, 0.5, 0.5], ["Br", "4i", 0.1907, 0, 0.1189], ["Cl", "4i", 0.3743, 0, 0.7552], ["Cl", "8j", 0.0702, 0.2934, 0.7413]], "relaxed_in": "r²SCAN+rVV10", "starting_structure": "a calculated one from the Alexandria database"}, "values": {"band_gap_eV": 1.43, "gap_type": "indirect", "valence_top_at": "zone-boundary point k = (1, 0, −0.5)", "conduction_bottom_at": "zone-boundary point k = (0.5, 0.5, −0.5)", "least_direct_gap_eV": 1.52, "least_direct_gap_at": "near k = (1, 0.27, −0.5)", "band_gap_with_spin_orbit_eV": null}, "ground_state": {"method": "r²SCAN+rVV10", "program": "dft", "energy_above_hull_meV_per_atom": 70, "band_gap_eV": 0.74, "band_gap_with_spin_orbit_eV": 0.54, "magnetic_order": "ferromagnetic", "kind_of_order_is_decided_in_this_method": false}, "notes_on_the_results": {"notes": ["Both edges belong to the majority spin.", "HSE06 with spin–orbit coupling isn't set up here for magnets. The change that the coupling makes in r²SCAN+rVV10 would leave a gap of 1.23 eV, but what it does to this partly filled shell there needn't hold in HSE06.", "The remaining notes are on the crystal's structure and ground state.", "The crystal's relaxation moved far from the starting structure.", "The crystal's strongest bonds, judged by their lengths, formed layers before its relaxation, and now form a three-dimensional network.", "The magnetic order is undecided, since the lowest states are too close to rank with confidence."]}, "run_times": {"this_property": ["HSE06 single point with band energies (12 atoms, 32 k-points, bands at 3 k-points, spin-polarised): 6.8 min on 16 vCPUs (Intel Xeon).", "HSE06 single point with band energies (12 atoms, 32 k-points, bands at 3 k-points, spin-polarised): 3.7 min on 32 vCPUs (Intel Xeon).", "PBEsol+U single point, 2 runs (12 atoms, 9 k-points, spin-polarised): 16 to 17 s each on 4 vCPUs (Intel Xeon).", "PBEsol+U search for the lowest filling of the orbitals (12 atoms, 9 k-points, spin-polarised, light settings): 2.7 min on 4 vCPUs (Intel Xeon).", "Together these used 4.0 vCPU-hours."]}}